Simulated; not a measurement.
{"formula": "CdGe2O5", "space_group": "P-1", "property": "refractive index and optical absorption", "method": {"name": "r²SCAN by independent particles, moved to HSE06's gap, without excitons, local fields, phonons or spin–orbit coupling", "program": "dft", "known_error": "In our tests on 54 crystals with direct gaps over 1.2 eV, it missed the refractive index measured below the gap by 3% on average, while Abbe numbers were about a quarter too high, and absorption near the edge was often only half the measured."}, "notes": ["The onsets share the error of HSE06's gap. In our tests on 31 oxides and halides of Zn, Cd, Ga, In, Ge, Sn or Sb, HSE06's gap was nearly always narrower than the measured one, by 0.55 eV on average.", "The remaining notes are on the crystal's structure and ground state.", "The gap of an oxide of Zn, Cd, In or tetravalent Sn in r²SCAN is often half the real one."], "values": {"refractive_index_at_long_wavelengths": 1.89, "electronic_permittivity": 3.59, "refractive_index_at_589_nm": 1.93, "refractive_index_at_589_nm_by_polarisation": {"at 53° from b": 1.9, "at 43° from c": 1.93, "at 40° from a": 1.95}, "birefringence_at_long_wavelengths": 0.041, "birefringence_at_589_nm": 0.042, "abbe_number": 40, "onset_of_direct_absorption_at_1_per_μm_eV": 4.08, "onset_above_band_gap_eV": 0.47, "onset_of_direct_absorption_at_10_per_μm_eV": 5.29, "direct_absorption_at_589_nm_per_μm": 0, "efficiency_of_an_ideal_solar_cell_0.5_μm_thick_by_direct_absorption_percent": 0.0}, "structure": {"cell": {"a": 5.347, "b": 5.537, "c": 6.925, "alpha": 105.39, "beta": 102.05, "gamma": 106.88}, "sites": [["Cd", "2i", 0.3384, 0.6894, 0.2326], ["Ge", "1a", 0, 0, 0], ["Ge", "1b", 0, 0, 0.5], ["Ge", "2i", 0.3136, 0.6802, 0.749], ["O", "2i", 0.0645, 0.6765, 0.8799], ["O", "2i", 0.0848, 0.9441, 0.2513], ["O", "2i", 0.2767, 0.3546, 0.6006], ["O", "2i", 0.2907, 0.8734, 0.5878], ["O", "2i", 0.3767, 0.2199, 0.0503]], "relaxed_in": "r²SCAN", "starting_structure": "a calculated one from the Materials Project"}, "ground_state": {"method": "r²SCAN", "program": "dft", "energy_above_hull_meV_per_atom": 7, "magnetic_order": "none"}, "notes_on_the_results": {"notes": ["Every transition is moved up by 1.17 eV, which makes the least direct gap 3.76 eV, as in HSE06. The band gap in HSE06 is 3.61 eV, and without phonons nothing is absorbed between the two.", "The transition across r²SCAN's least direct gap, at Γ, is forbidden or nearly so: its Kane energy 2|p|²/m is under 0.01 eV. The first transition at that point whose mean Kane energy is 1 eV or more lies 0.19 eV higher.", "Direct absorption that is under 1 per μm, but can still matter in a thick piece, begins at the least direct gap of 3.76 eV.", "Some polarisation reaches 1 per μm at 3.98 eV, and at 4.58 eV all of them do, a spread of 0.60 eV. The first polarisation lies at 51° from b and the last at 30° from b, 81° apart.", "Up to 11 eV, the mean ε₂, smoothed, has a peak of 3.4 at 9.3 eV."]}, "run_times": {"this_property": ["HSE06 single point with band energies (16 atoms, 60 k-points, bands at 6 k-points): 32 s on 16 vCPUs (AMD EPYC).", "r²SCAN single point with independent-particle optics, 2 runs (16 atoms, 100 k-points): 22 s (1 k-point for the optics, 24 empty bands) and 12 min (43 empty bands) on 4 vCPUs (AMD EPYC).", "Together these used 59 vCPU-minutes."]}}